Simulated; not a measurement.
{"formula": "CaAgF4", "space_group": "I4/mcm", "property": "refractive index and optical absorption", "method": {"name": "r²SCAN by independent particles, moved to HSE06's gap, without excitons, local fields, phonons or spin–orbit coupling", "program": "dft", "known_error": "We have no test on magnets, and in our tests on 54 other crystals with direct gaps over 1.2 eV, it missed the refractive index measured below the gap by 3% on average."}, "notes": ["The onsets share the error of HSE06's gap. We have no test on such magnets, and in our tests on 44 magnetic insulators of 3d metals HSE06 missed the measured gap by 0.7 eV on average.", "The remaining notes are on the crystal's structure and ground state.", "r²SCAN can choose the wrong magnetic order, or give one to a crystal that really has none."], "caution": "Some of these results are doubtful; see the notes after them.", "values": {"refractive_index_at_long_wavelengths": 1.64, "electronic_permittivity": 2.69, "refractive_index_at_589_nm": 1.69, "refractive_index_at_589_nm_by_polarisation": {"across c": 1.64, "along c": 1.78}, "birefringence_at_long_wavelengths": 0.105, "birefringence_at_589_nm": 0.142, "abbe_number": 14, "onset_of_direct_absorption_at_1_per_μm_eV": 3.22, "onset_above_band_gap_eV": 0.02, "onset_of_direct_absorption_at_10_per_μm_eV": 3.22, "direct_absorption_at_589_nm_per_μm": 0, "efficiency_of_an_ideal_solar_cell_0.5_μm_thick_by_direct_absorption_percent": 1.0}, "structure": {"cell": {"a": 5.49, "c": 10.884}, "sites": [["Ag", "4d", 0, 0.5, 0], ["Ca", "4a", 0, 0, 0.25], ["F", "16l", 0.1954, 0.6954, 0.1334]], "relaxed_in": "r²SCAN", "starting_structure": "a calculated one, made by putting other elements into a structure from the Materials Project or the Crystallography Open Database and relaxing it with the learned potential PET-OMat"}, "ground_state": {"method": "r²SCAN", "program": "dft", "energy_above_hull_meV_per_atom": 0, "magnetic_order": "antiferromagnetic"}, "notes_on_the_results": {"notes": ["Every transition is moved up by 1.78 eV, which makes the least direct gap 3.22 eV, as in HSE06. That is also its band gap, to within 0.02 eV.", "The transition across r²SCAN's least direct gap is weak: its Kane energy 2|p|²/m is 0.01 eV, as a mean over polarisations (0.00 across c and 0.03 along c). Several states lie at each end, and the Kane energy is summed over those at one end. No transition at that point up to 3.0 eV higher has a mean Kane energy of 1 eV. But absorption is strong just above that gap, so the transition across the least direct gap doesn't describe the edge.", "Up to 10 eV, the mean ε₂, smoothed, has peaks of 0.36 at 4.7 eV and 2.6 at 5.8 eV.", "Sunlight (AM1.5G) offers 1.1 mA/cm² above the band gap of 3.20 eV, of which a film 500 nm thick on a mirror, with no reflection at its front, absorbs 0.4. With only the radiative loss of a perfect absorber with that gap, a film's efficiency would be 1.0%. That is as uncertain as the absorption near the edge.", "The shift exceeds the gap that it corrects, so the strength of the absorption near the edge is uncertain. Where that absorption is strong, the index is uncertain too, even at long wavelengths. In a magnet one shift for all transitions is crude, and those within an ion's own shell, which colour many such crystals, are missing.", "The remaining notes are on the crystal's structure and ground state.", "Without a U, the gap in r²SCAN of a compound with moments on an open d shell can be several times too narrow."]}, "run_times": {"this_property": ["HSE06 single point with band energies (24 atoms, 32 k-points, bands at 1 k-point, spin-polarised): 2.0 min on 16 vCPUs (Intel Xeon).", "r²SCAN single point with independent-particle optics, 2 runs (24 atoms, 128 k-points, spin-polarised): 37 s (1 k-point for the optics, 51 empty bands) and 7.7 min (91 empty bands) on 16 vCPUs (AMD EPYC).", "Together these used 2.7 vCPU-hours."]}}